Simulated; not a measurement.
{"formula": "Ag3PdBr2Cl6", "space_group": "C2/m", "property": "band gap", "method": {"name": "HSE06, without phonons or spin–orbit coupling", "program": "dft", "known_error": "In our tests HSE06 and r²SCAN disagreed on which magnets are half-metals, as on Co₂MnSi and Co₂FeSi, and we have no test of one spin's gap against measurement."}, "notes": ["HSE06 exaggerates a metal's splitting of the spins, and can make a half-metal of one that really has no such gap, or no moments.", "The calculation keeps the crystal's symmetry, so it could miss a gap that needs orbitals or charges to order, or atoms to pair.", "The remaining notes are on the crystal's structure and ground state.", "Without a U, r²SCAN can turn an insulating oxide or halide with moments into a metal.", "r²SCAN can give a metal moments that are too large, or that the real one lacks, and can choose the wrong order."], "caution": "Some of these results are doubtful; see the notes after them.", "structure": {"cell": {"a": 13.502, "b": 7.377, "c": 5.771, "beta": 91.4}, "sites": [["Ag", "2a", 0, 0, 0], ["Ag", "4f", 0.25, 0.25, 0.5], ["Pd", "2d", 0, 0.5, 0.5], ["Br", "4i", 0.178, 0, 0.1927], ["Cl", "4i", 0.3622, 0, 0.7364], ["Cl", "8j", 0.0757, 0.2691, 0.729]], "relaxed_in": "r²SCAN", "starting_structure": "a calculated one from the Alexandria database"}, "values": {"band_gap_eV": 0.0, "gap_of_one_spin_eV": 0.95, "sizes_of_the_largest_moments_within_atomic_spheres_μB": {"Br": 0.17, "Ag": 0.13}}, "ground_state": {"method": "r²SCAN", "program": "dft", "energy_above_hull_meV_per_atom": 26, "band_gap_eV": 0.0, "magnetic_order": "ferromagnetic", "kind_of_order_is_decided_in_this_method": false}, "notes_on_the_results": {"notes": ["It is a half-metal in HSE06: the majority spin has a gap of 0.95 eV, with the Fermi level about 0.1 eV above the gap's lower edge.", "In r²SCAN it isn't a half-metal.", "HSE06's run for the gap ends with other moments than the ground state's: the net moment per formula unit goes from 0.36 to 1.00 μB.", "The remaining notes are on the crystal's structure and ground state.", "The magnetic order is undecided, since the lowest states are too close to rank with confidence."]}, "run_times": {"this_property": ["HSE06 single point with band energies (12 atoms, 48 k-points, bands at 7 k-points, spin-polarised): 1.9 min on 16 vCPUs (Intel Xeon).", "PBEsol+U single point (12 atoms, 9 k-points, spin-polarised): 5 s on 4 vCPUs (Intel Xeon).", "HSE06 single point (12 atoms, 48 k-points, spin-polarised): 48 s on 16 vCPUs (Intel Xeon).", "Together these used 44 vCPU-minutes."]}}